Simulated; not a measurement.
{"formula": "Ti6MoCo", "space_group": "I4/mmm", "property": "Bader charges", "method": {"name": "r²SCAN, with Bader's analysis of the density", "program": "our DFT code", "known_error": "In our tests on over 100 crystals, our DFT code's and VASP's mean charges of an element differed by 0.01 e in the median, and by about 0.3 e at most, in perchlorates, where our DFT code's match a calculation with all the electrons."}, "notes": ["Sites are numbered by element in the order of the structure's list, and are given only where an element's atoms differ by 0.05 e or more.", "A Bader charge is not an oxidation state: in a salt it's usually smaller, and in an alloy it also counts how the atoms share the space.", "Our own script averages the atoms' charges, and gives any maximum of the density on a bond between two like atoms of a non-metal or metalloid to those atoms.", "Electrons between the atoms, as in an electride, count as an atom's unless the density has a maximum there.", "The remaining notes are on the crystal's structure and ground state.", "r²SCAN puts the magnetic metals Cr, Fe and Co too low in energy beside many of their compounds, so one that has been made can seem unstable, most of all where that element is among its competing phases.", "r²SCAN can give a metal moments that are too large, or that the real one lacks, and can choose the wrong order."], "structure": {"cell": {"a": 4.364, "c": 13.447}, "sites": [["Ti", "4e", 0, 0, 0.2503], ["Ti", "8g", 0, 0.5, 0.1105], ["Mo", "2a", 0, 0, 0], ["Co", "2b", 0, 0, 0.5]], "relaxed_in": "r²SCAN", "starting_structure": "a calculated one from the Alexandria database"}, "values": {"mean_charges_e": {"Ti": 0.51, "Mo": -1.56, "Co": -1.51}, "charges_of_unlike_sites_e": {"Ti1": 0.02, "Ti2": 0.76}, "mean_basin_volumes_Å3": {"Ti": 14.5, "Mo": 22.4, "Co": 18.6}}, "ground_state": {"method": "r²SCAN", "program": "our DFT code", "energy_above_hull_meV_per_atom": 64, "magnetic_order": "antiferromagnetic"}, "run_times": {"this_property": ["Our DFT code, r²SCAN single point with Bader charges (16 atoms, 384 k-points, spin-polarised): 59 s on 16 vCPUs (Intel Xeon)."]}}